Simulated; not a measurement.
{"material": "amorphous In₅₁Zn₂₈Ga₂₁ oxide", "family": "amorphous oxide semiconductors", "design": {"base": "In", "second": "Ga", "second_percent": 21, "third": "Zn", "third_percent": 28, "fourth": null, "fourth_percent": 0}, "nominal_atomic_percent": {"Ga": 8.9, "In": 21.61, "O": 57.63, "Zn": 11.86}, "method": "The learned potential PET-MAD-S 1.6 cooled 6 melts of about 101 atoms (starting temperature 3300 to 3800 K) at 73 to 84 K/ps, with its pressure corrected to DFT's, to 45% of their starting temperature, and then to 300 K in a few ps. r²SCAN+rVV10 then relaxed each glass's atoms and volume at 0 K. Springs kept the hot anions from pairing. So fast a quench leaves more disorder than a real glass has, and the composition may really crystallise or unmix. VASP then calculated the cells in r²SCAN+rVV10 at one k-point, without spin. A cell counts as relaxed if no force is over 0.15 eV/Å. A learned potential proposes how the ions follow a strain or a field, and directions in which it slides are pinned. That can leave one cell's modulus a fifth too high. The moduli are Voigt's averages, an upper bound. Neighbours are counted within 1.32 times the cation's usual distance to its three nearest anions, and their means are over the cations. The mean bond length averages each kind of bond's median. The formation energy is from the elements' crystals and molecules, whose runs had their own cutoff and k-meshes, with no correction. The electrons' responses are plain r²SCAN's. ε∞ is from our DFT code, by perturbation theory on a 3×3×3 mesh, with the cells as VASP had relaxed them. The ions' part of κ is VASP's, with Born charges from a finite field at one k-point. The spectrum is VASP's, of independent electrons on a 3×3×3 mesh, with the empty bands raised by HSE06's shift. Tauc's line is fitted where α is 30,000 to 200,000 per cm, and no gap is given where it ends well below the cells' lowest transitions. The index is at 633 nm, from our DFT code's ε∞, with that spectrum's dispersion.", "check_against_measurements": {"summary": "Against measurements on dense films and bulk glasses of oxides and oxynitrides, this method's mean error, and its root-mean-square error in a change, were: density 1% low and 5% (45 cases); Young's modulus 18% low and 21% (29 cases); index 1% high and 3% (34 cases); dielectric constant κ 3% low and 37% (76 cases); Tauc gap 13% low and 23% (31 cases, and 1 with no value). Over amorphous materials of all sorts, they were 1% high and 2% for 50 bond lengths, and 1% high and 13% for 53 coordination numbers. No formation energy or thermal conductivity was compared. Those cases had ε∞ from VASP's finite field at one k-point, so the index and κ with our DFT code's ε∞ haven't been compared with measurements.", "properties": {"density": {"bar": "met", "least_change_taken_as_resolved": "12%"}, "Young's modulus": {"bar": "missed, with an error in a change of 21% (23% among films), against a bar of 11% and 64% for predicting no change", "least_change_taken_as_resolved": "26%"}, "refractive index": {"bar": "missed, with an error in a change of 4.1% among films, against a bar of 3.5% and 19% for predicting no change", "least_change_taken_as_resolved": "7%"}, "dielectric constant κ": {"bar": "missed, with an error in a change of 37% (45% among films), against a bar of 15% and 90% for predicting no change", "least_change_taken_as_resolved": "57%"}, "mean bond length": {"bar": "missed, with an error in a change of 2.7% among films, against a bar of 2% and 22% for predicting no change", "least_change_taken_as_resolved": "4%"}, "mean coordination number": {"bar": "missed, with an error in a change of 13% (15% among films), against a bar of 10% and 69% for predicting no change", "least_change_taken_as_resolved": "17%"}}}, "density_g_per_cm3": {"mean": 6.326, "standard_error": 0.059, "cells": 6}, "youngs_modulus_gpa": {"mean": 112.046, "standard_error": 3.818, "cells": 6}, "refractive_index": {"mean": 2.146, "standard_error": 0.009, "cells": 4}, "static_dielectric_constant": {"mean": 15.271, "standard_error": 0.386, "cells": 4}, "mean_coordination": {"mean": 5.059, "standard_error": 0.061, "cells": 6}, "mean_bond_length_angstrom": {"mean": 2.069, "standard_error": 0.006, "cells": 6}, "formation_energy_ev_per_atom": {"mean": -1.776, "standard_error": 0.006, "cells": 6}, "reuss_lower_bound_on_youngs_modulus_gpa": 103.709, "neighbours": {"Ga": {"O": {"number": 4.611, "median_distance_angstrom": 1.891}}, "In": {"O": {"number": 5.623, "median_distance_angstrom": 2.159}}, "O": {"Ga": {"number": 0.716, "median_distance_angstrom": 1.891}, "In": {"number": 2.101, "median_distance_angstrom": 2.159}, "Zn": {"number": 0.905, "median_distance_angstrom": 2.0}}, "Zn": {"O": {"number": 4.375, "median_distance_angstrom": 2.0}}}, "notes_on_the_results": {"remarks": ["HSE06's highest filled and lowest empty levels at Γ, which may be a defect's, lie 2.19, 2.33, 2.33, 2.22 eV apart in the cells. It puts the six levels on each side of the gap 1.18 eV further apart, on average, than r²SCAN does.", "No Tauc gap is given, since the fitted line ends below the cells' lowest transitions.", "The cells' own indices are 2.170, 2.145, 2.141, 2.129, and those cells' mean density is 6.330 g/cm³."]}, "run_times": ["r²SCAN response to a field in our DFT code, 4 runs (99 to 104 atoms): 25 to 29 s each on one H100."]}